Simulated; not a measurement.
{"material": "amorphous Si₅₃Al₄₇ oxynitride with 41% N", "family": "silicate glasses and oxynitrides", "design": {"base": "Si", "second": "Al", "second_percent": 47, "third": null, "third_percent": 0, "fourth": null, "fourth_percent": 0, "nitrogen": 41}, "nominal_atomic_percent": {"Al": 19.07, "N": 24.37, "O": 35.06, "Si": 21.5}, "method": "One cell of this glass, which learned potentials quenched from the melt and DFT then relaxed. One cell's values scatter about the glass's. Springs kept the hot anions from pairing. So fast a quench leaves more disorder than a real glass has, and the composition may really crystallise or unmix. VASP then calculated the cells in r²SCAN+rVV10 at one k-point, without spin. A cell counts as relaxed if no force is over 0.15 eV/Å. A learned potential proposes how the ions follow a strain or a field, and directions in which it slides are pinned. That can leave one cell's modulus a fifth too high. The moduli are Voigt's averages, an upper bound. Neighbours are counted within 1.32 times the cation's usual distance to its three nearest anions, and their means are over the cations. The mean bond length averages each kind of bond's median. The formation energy is from the elements' crystals and molecules, whose runs had their own cutoff and k-meshes, with no correction. The electrons' responses are plain r²SCAN's. The spectrum is of independent electrons on a finer mesh, with the empty bands raised by HSE06's shift. Tauc's line is fitted where α is 30,000 to 200,000 per cm, and no gap is given where it ends well below the cells' lowest transitions. The index is at 633 nm, from ε∞ in a finite field, with that spectrum's dispersion.", "check_against_measurements": {"summary": "Against measurements on dense films and bulk glasses of oxides and oxynitrides, this method's mean error, and its root-mean-square error in a change, were: density 1% low and 5% (45 cases); Young's modulus 18% low and 21% (29 cases); index 1% high and 3% (34 cases); dielectric constant κ 3% low and 37% (76 cases); Tauc gap 13% low and 23% (31 cases, and 1 with no value). Over amorphous materials of all sorts, they were 1% high and 2% for 50 bond lengths, and 1% high and 13% for 53 coordination numbers. No formation energy or thermal conductivity was compared.", "properties": {"density": {"bar": "met", "least_change_taken_as_resolved": "12%"}, "Young's modulus": {"bar": "missed, with an error in a change of 21% (23% among films), against a bar of 11% and 64% for predicting no change", "least_change_taken_as_resolved": "26%"}, "refractive index": {"bar": "missed, with an error in a change of 4.1% among films, against a bar of 3.5% and 19% for predicting no change", "least_change_taken_as_resolved": "7%"}, "dielectric constant κ": {"bar": "missed, with an error in a change of 37% (45% among films), against a bar of 15% and 90% for predicting no change", "least_change_taken_as_resolved": "57%"}, "Tauc gap": {"bar": "missed, with an error in a change of 23%, against a bar of 9% and 39% for predicting no change", "least_change_taken_as_resolved": "26%"}, "mean bond length": {"bar": "missed, with an error in a change of 2.7% among films, against a bar of 2% and 22% for predicting no change", "least_change_taken_as_resolved": "4%"}, "mean coordination number": {"bar": "missed, with an error in a change of 13% (15% among films), against a bar of 10% and 69% for predicting no change", "least_change_taken_as_resolved": "17%"}}}, "atoms_in_the_cell": {"Al": 20, "N": 24, "O": 36, "Si": 21}, "density_g_per_cm3": 2.885, "youngs_modulus_gpa": 155.27, "mean_coordination": 4.146, "mean_bond_length_angstrom": 1.762, "formation_energy_ev_per_atom": -2.234, "static_dielectric_constant": 7.559, "refractive_index": 1.78, "tauc_gap_ev": 4.548, "bulk_modulus_gpa": 110.251, "shear_modulus_gpa": 61.358, "electronic_dielectric_constant": 3.101, "hse06_gap_between_levels_at_gamma_ev": 3.699, "failures": [], "structure_from_the_learned_potential": {"cubic_cell_side_angstrom": 10.581, "positions_angstrom": {"Al": [[0.389, 4.622, 2.727], [8.283, 3.596, 1.404], [4.057, 1.209, 5.197], [10.332, 6.19, 0.543], [2.126, 7.298, 1.734], [3.358, 3.168, 2.784], [6.935, 4.321, 7.077], [8.088, 9.014, 8.796], [9.564, 5.708, 5.322], [2.773, 9.49, 6.04], [4.907, 7.033, 5.633], [7.494, 0.479, 0.223], [0.781, 0.3, 5.072], [10.244, 0.797, 2.091], [4.153, 4.102, 5.671], [4.597, 7.942, 0.125], [9.153, 6.464, 7.883], [5.216, 5.884, 1.802], [7.568, 8.983, 6.108], [2.969, 7.265, 8.067]], "N": [[6.11, 6.847, 0.401], [6.55, 5.876, 3.123], [4.451, 2.048, 1.861], [9.025, 8.342, 7.172], [5.75, 1.327, 4.467], [7.948, 10.17, 4.499], [1.918, 9.995, 9.631], [2.764, 0.078, 4.574], [1.078, 3.411, 9.607], [3.818, 10.573, 7.262], [10.029, 4.31, 1.146], [2.754, 5.517, 8.558], [4.15, 8.207, 9.029], [0.942, 9.397, 6.04], [6.94, 3.148, 2.729], [7.498, 2.931, 8.159], [10.175, 4.366, 4.312], [5.737, 5.275, 8.301], [3.83, 8.098, 6.529], [6.104, 1.68, 10.251], [7.193, 4.433, 0.014], [3.452, 1.201, 9.996], [7.233, 8.366, 2.532], [6.484, 9.012, 7.589]], "O": [[7.873, 6.756, 9.042], [9.812, 8.918, 9.578], [6.672, 0.43, 2.083], [3.925, 5.723, 5.234], [8.381, 2.187, 0.267], [8.9, 10.337, 1.711], [0.376, 1.564, 0.737], [10.481, 5.853, 9.162], [8.824, 6.953, 4.343], [1.15, 7.66, 0.244], [3.731, 6.73, 1.267], [7.569, 0.686, 6.681], [4.575, 4.513, 2.86], [7.312, 9.148, 10.539], [4.079, 3.49, 7.288], [0.189, 1.859, 5.281], [1.808, 1.535, 7.697], [8.134, 0.297, 9.073], [3.441, 2.852, 4.609], [2.287, 0.239, 1.758], [9.6, 2.18, 2.931], [0.511, 10.416, 3.356], [1.749, 3.518, 2.035], [0.877, 6.176, 2.135], [1.215, 7.952, 8.154], [6.482, 7.683, 5.114], [8.384, 5.325, 6.682], [4.125, 9.42, 0.879], [8.232, 2.477, 5.108], [4.262, 3.733, 10.072], [6.019, 4.162, 5.338], [0.696, 4.008, 7.315], [0.068, 6.585, 6.436], [9.874, 1.735, 7.888], [2.344, 8.436, 3.006], [8.869, 7.004, 0.932]], "Si": [[1.176, 4.863, 8.662], [0.106, 8.211, 6.805], [0.793, 8.744, 9.613], [4.836, 9.072, 7.742], [6.706, 5.79, 9.684], [6.166, 4.336, 3.641], [2.994, 10.439, 0.348], [7.5, 7.821, 0.919], [0.634, 3.126, 0.63], [8.284, 1.449, 7.932], [7.748, 9.942, 2.839], [2.133, 10.001, 3.121], [2.781, 0.565, 8.562], [5.903, 1.753, 2.738], [9.714, 2.754, 4.453], [0.638, 2.565, 8.119], [4.193, 4.489, 8.591], [4.603, 2.203, 0.111], [7.347, 1.085, 5.116], [7.363, 7.179, 3.75], [7.176, 2.913, 9.841]]}}, "structure_relaxed_by_dft": {"cubic_cell_side_angstrom": 10.553, "positions_angstrom": {"Al": [[0.397, 4.609, 2.722], [8.271, 3.574, 1.415], [4.056, 1.187, 5.241], [10.308, 6.17, 0.541], [2.113, 7.282, 1.729], [3.344, 3.137, 2.792], [6.91, 4.311, 7.066], [8.058, 8.984, 8.774], [9.535, 5.696, 5.311], [2.763, 9.466, 6.026], [4.854, 7.034, 5.506], [7.491, 0.473, 0.231], [0.775, 0.302, 5.061], [10.22, 0.789, 2.075], [4.112, 4.09, 5.668], [4.586, 7.929, 0.124], [9.119, 6.458, 7.859], [5.179, 5.862, 1.8], [7.558, 8.999, 6.102], [2.971, 7.244, 8.03]], "N": [[6.086, 6.819, 0.413], [6.483, 5.881, 3.143], [4.434, 2.019, 1.867], [9.001, 8.322, 7.15], [5.738, 1.313, 4.474], [7.955, 10.152, 4.476], [1.91, 9.979, 9.596], [2.759, 0.08, 4.564], [1.079, 3.404, 9.567], [3.829, 0.01, 7.22], [10.011, 4.296, 1.135], [2.75, 5.506, 8.54], [4.139, 8.194, 9.001], [0.941, 9.382, 6.035], [6.924, 3.142, 2.736], [7.478, 2.911, 8.134], [10.133, 4.359, 4.294], [5.722, 5.244, 8.308], [3.829, 8.075, 6.499], [6.09, 1.668, 10.227], [7.197, 4.419, 0.022], [3.443, 1.206, 9.963], [7.207, 8.349, 2.518], [6.474, 8.994, 7.574]], "O": [[7.844, 6.756, 9.023], [9.781, 8.888, 9.554], [6.671, 0.437, 2.078], [3.867, 5.703, 5.192], [8.367, 2.172, 0.274], [8.884, 10.3, 1.675], [0.381, 1.55, 0.718], [10.441, 5.838, 9.137], [8.795, 6.93, 4.324], [1.147, 7.64, 0.24], [3.71, 6.714, 1.258], [7.594, 0.646, 6.653], [4.55, 4.486, 2.848], [7.278, 9.121, 10.507], [4.061, 3.47, 7.285], [0.202, 1.869, 5.267], [1.818, 1.536, 7.651], [8.125, 0.29, 9.054], [3.436, 2.823, 4.613], [2.269, 0.24, 1.751], [9.565, 2.168, 2.918], [0.501, 10.383, 3.349], [1.747, 3.495, 2.035], [0.873, 6.161, 2.13], [1.22, 7.927, 8.13], [6.447, 7.707, 5.088], [8.358, 5.311, 6.667], [4.12, 9.405, 0.888], [8.213, 2.482, 5.113], [4.247, 3.731, 10.073], [5.98, 4.154, 5.342], [0.696, 4.007, 7.274], [0.077, 6.568, 6.412], [9.864, 1.717, 7.861], [2.34, 8.409, 3.007], [8.846, 6.977, 0.943]], "Si": [[1.171, 4.859, 8.629], [0.107, 8.193, 6.785], [0.791, 8.724, 9.58], [4.832, 9.048, 7.713], [6.692, 5.768, 9.67], [6.14, 4.327, 3.644], [2.984, 10.42, 0.342], [7.476, 7.793, 0.914], [0.632, 3.111, 0.618], [8.273, 1.437, 7.91], [7.743, 9.914, 2.821], [2.13, 9.976, 3.12], [2.788, 0.567, 8.525], [5.886, 1.746, 2.744], [9.688, 2.751, 4.441], [0.647, 2.561, 8.079], [4.181, 4.473, 8.587], [4.595, 2.196, 0.124], [7.34, 1.083, 5.1], [7.334, 7.176, 3.742], [7.164, 2.901, 9.818]]}}, "run_times": ["melt and quench on the learned potential PET-MAD-S 1.6 (with VASP's single points, to correct its pressure), 6 runs (99 to 101 atoms): 5,156 to 7,189 s each on 4 vCPUs (AMD EPYC).", "r²SCAN+rVV10 relaxation in VASP, 6 runs (99 to 101 atoms): 212 to 396 s each on 16 vCPUs (AMD EPYC, Intel Xeon).", "r²SCAN response to a field in VASP, 4 runs (101 atoms): 569 to 1,270 s each on 16 vCPUs (AMD EPYC, Intel Xeon).", "r²SCAN+rVV10 force constants in VASP, 4 runs (101 atoms): 338 to 622 s each on 16 vCPUs (AMD EPYC).", "r²SCAN+rVV10 elastic constants in VASP, 6 runs (99 to 101 atoms): 582 to 761 s each on 16 vCPUs (AMD EPYC, Intel Xeon).", "HSE06 levels in VASP, 4 runs (101 atoms): 85 to 147 s each on 16 vCPUs (AMD EPYC, Intel Xeon).", "r²SCAN optical spectrum in VASP, 4 runs (101 atoms): 279 to 694 s each on 16 vCPUs (AMD EPYC, Intel Xeon)."]}